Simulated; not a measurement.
{"property": "formation energy and charge levels of a defect in a 2D semiconductor or insulator", "host": "monolayer SnSe₂ (1T)", "formula": "SnSe2", "defect": "a vacancy on a site of Sn beside a vacancy on a site of Se", "symbol": "v_Sn–v_Se", "series": ["Atoms on a site of Sn, beside a vacancy on a site of Se, in monolayer SnSe₂, with what is put in changing", "Monolayers with a vacancy on the site of a cation beside a vacancy on the site of an anion, with the host changing"], "method": "Plane-wave PAW DFT in our DFT code, on a free-standing monolayer that repeats only in its plane, with no symmetry and no vibrations. r²SCAN+rVV10 made 88 rough relaxations in a cell of 36 sites at one k-point, from different sites, remade bonds, random moves and net spins, and from the lowest neutral shapes among 120 relaxations in a learned potential. The search had no starts from the learned potential PET-MAD. In 3,051 other cases its starts gave a neutral form over 0.1 eV (4% of a typical gap) below the other first starts' in 1.0%, and such a form of another defect in 2.4%. That test covered only neutral states. r²SCAN+rVV10 relaxed the lowest few at each charge in the main cell of 108 sites at Γ, and HSE06, which has no dispersion here, relaxed the lowest few of those, and each charge's shape at the next. r²SCAN+rVV10 also tried HSE06's lowest. rev-vdW-DF2 relaxed only r²SCAN+rVV10's lowest, or failing that HSE06's. Each of these three functionals has its own lattice, which is held. Forces were brought under 0.025 eV/Å. The charges from −2 to +2 were tried. The screened hybrid is a single point on HSE06's structure. It is r²SCAN with a share of exact exchange that follows the sheet's calculated screening, from 10% at short range to 100% at long range. Spin–orbit coupling is only in the values that name it, which are single points with any moment along the normal. Each listed charge's lowest state in the main cell was tested by our DFT code's search for lower electronic states. A charged cell is corrected to a lone defect by our own form of the dielectric-slab correction (after Komsa and others, Phys. Rev. X 4, 031044), with r²SCAN+rVV10's static polarisabilities and the far atoms' potentials.", "lab_check_and_known_error": "This kind missed its lab check for levels, sites and ionisation energies, and passed it for the type of doping. The levels were measured by tunnelling in Mo and W dichalcogenides on substrates, while these sheets are free, and are themselves uncertain by 0.1 to 0.35 eV. With spin–orbit shifts added, HSE06's one-electron levels missed 21 measured depths by 0.30 eV on average (14% of the gap, against a mark of 10%), mostly by being shallower, and ordered 87% of clearly different pairs rightly. Its charge transition levels missed 12 by 0.29 eV (15%), the screened hybrid's by 0.27 (14%), and both ordered only 55% rightly. HSE06 had the measured type of doping in 24 of 26 cases, and the site, shape or spin in 10 of 14, some of them measured on thicker crystals, and two hosts' ionisation energies missed by 3% on average. Before doubtful measurements were set aside those were 25 of 29, 10 of 15 and, for three hosts, 6%. No formation energy was checked against a measurement. In r²SCAN+rVV10, and mostly in Mo and W dichalcogenides, a cell about twice as large moved formation energies and levels by 0.02 eV on average (under 1% of the mean energy or gap), though a shallow carrier's can move by 0.2. In that functional VASP repeated 49 formation energies to 0.02 eV on average (0.7% of their mean size), and 99 levels to under 0.01 eV (0.3% of the gap). In 59 cases from across this kind, a search with three times the starts found an HSE06 state that was over 0.1 eV lower (4% of a typical gap) at 10 of 195 charges, by up to 0.85 eV, though at none in a Mo or W dichalcogenide.", "definitions": "A defect counts as named while its guests stay near their sites and no other atom leaves its own by most of a bond. Other defects of the same atoms, such as swaps, weren't searched in full. Charge transition levels are thermodynamic, between the lowest shapes and spins found at each charge, and include the weakly screened energy of charging a sheet in vacuum. Of the band gaps, only the screened hybrid's and G₀W₀'s have that energy too, so a level just beyond another method's edge (a negative depth) can be inside a free sheet's gap. The screened hybrid's depths can be a few tenths of an eV too large, as its gap is mostly wider than G₀W₀'s and lacks spin–orbit coupling. A substrate or a dielectric would narrow the gap, and make donors and acceptors shallower. A carrier spreads over the cell if its mean weight on the outer half of the atoms is over 60% of that on all. A charge that is only such a carrier isn't counted, and a method that doesn't hold a charge has no value for its levels. A defect that is positive at mid-gap acts as a donor, and one that is negative as an acceptor, while a neutral one may still be a deep trap. There two charges are given where a level lies within 0.1 eV, and a neutral defect's spread carrier counts as given up. The screening length is 2π times the in-plane polarisability. One-electron levels are Kohn–Sham eigenvalues above that method's valence band, aligned by the far atoms with no charge correction. They're among the ten bands on either side of the last filled one, less those that spread over the cell. Without spin or spin–orbit coupling each holds two electrons. HSE06's solid reservoirs have r²SCAN+rVV10's cells, which are scaled to its own minimum unless they hold layers, chains or molecules. In a limit that is rich in one of the host's elements, the monolayer sets the other's, and no further compound is considered. A method in which the monolayer is unstable against its elements has no such limits. Heights count from the bent sheet, and nearest atoms are in Å from the defect's middle, with z along the normal. Moments are Hirshfeld's. A small v is a vacancy.", "notes": ["v_Sn–v_Se(+2) bends or strains the whole cell, so its energy depends on the cell's size.", "v_Sn–v_Se(+1) is counted, in r²SCAN+rVV10 and the runs that start from it, with another shape. There: One Se lies 1.10 Å inwards and 0.52 Å sideways from a site of Se, with 2 Sn at 2.55 and 2.77 Å. A site of Sn is empty, and around it Se–Se is 2.40, 3.63, 3.70 and 3.80 (×2) Å, against 3.82 and 3.85 Å in the perfect sheet. A site of Se is empty, and around it Sn–Sn is 4.29 Å, against 3.82 Å in the perfect sheet. Of the host's atoms, these have drawn together: Se–Se from 3.85 to 2.40 Å. The sheet bends by 0.5 Å across the cell.", "v_Sn–v_Se(+1) bends or strains the whole cell, so its energy depends on the cell's size.", "v_Sn–v_Se(-2) fits the model of its charge poorly, so its correction is less sure.", "In the screened hybrid the charge -2 is stable over less than 0.15 eV, which is within the method's error."], "host_values": {"lattice_constants_Å": {"HSE06": [3.823], "r²SCAN+rVV10": [3.815], "rev-vdW-DF2": [3.848]}, "bonds_in_HSE06_Å": {"Sn–Se": [2.7]}, "band_gap_eV": {"HSE06": 1.52, "screened hybrid": 2.36, "r²SCAN+rVV10": 1.1, "rev-vdW-DF2": 0.71, "r²SCAN+rVV10 with spin–orbit coupling": 1.08, "G₀W₀ from r²SCAN, on HSE06's structure": 2.19}, "valence_band_from_the_vacuum_eV": {"HSE06": -6.58, "screened hybrid": -7.05, "r²SCAN+rVV10": -6.34, "rev-vdW-DF2": -6.17, "r²SCAN+rVV10 with spin–orbit coupling": -6.29}, "static_screening_length_in_r²SCAN+rVV10_Å": 57.8, "carriers_trapped_by_the_perfect_sheet": {"about": "In the same cells and methods, the sheet with no defect was searched for a pair of holes or of electrons that traps itself, from joined atoms and broken bonds, and in HSE06 for a single carrier, from a few distortions. A positive depth means that they are lower trapped than in the band, and a negative one that the state is metastable. No barrier to trapping was calculated, and none of this was checked against a measurement.", "states": [{"carriers": "two holes", "structure_in_HSE06": "Of the host's atoms, these have drawn together: Se–Se from 3.82 to 2.39 Å. Of the host's atoms, these have drawn apart: Se–Sn from 2.70 to 3.85 Å (×2). The sheet bends by 0.2 Å across the cell.", "transition": "(+2/0)", "above_the_valence_band_eV": {"HSE06": -0.08, "screened hybrid": 0.24, "r²SCAN+rVV10": -0.44}}]}, "formation_energy_eV_per_formula_unit": {"HSE06": -1.22, "r²SCAN+rVV10": -1.11, "rev-vdW-DF2": -0.81}}, "formation_energy_when_neutral_eV": {"caution": "Some of these results are doubtful; see the notes after them.", "from α-Sn and solid Se (P3_121)": {"HSE06": 3.29, "r²SCAN+rVV10": 3.63, "rev-vdW-DF2": 2.98}, "Sn-rich": {"HSE06": 2.68, "r²SCAN+rVV10": 3.07, "rev-vdW-DF2": 2.58}, "Se-rich": {"HSE06": 2.07, "r²SCAN+rVV10": 2.51, "rev-vdW-DF2": 2.17}, "notes_on_the_results": {"caution": ["The defect bends or strains the whole cell, so its energies depend on the cell's size, and a substrate would change them."]}}, "energy_to_part_it_into_its_two_neutral_defects_eV": {"HSE06": 1.48, "r²SCAN+rVV10": 1.56, "rev-vdW-DF2": 1.07}, "charge_with_the_Fermi_level_at_mid_gap": {"HSE06": "0", "screened hybrid": "0", "r²SCAN+rVV10": "0", "rev-vdW-DF2": "0"}, "charges_stable_within_the_gap": {"HSE06": [2, 0], "screened hybrid": [2, 0, -2]}, "charge_transition_levels": [{"transition": "(+2/+1)", "from_the_vacuum_eV": {"HSE06": -5.99, "screened hybrid": -6.07, "r²SCAN+rVV10": -6.12, "rev-vdW-DF2": -6.03, "r²SCAN+rVV10 with spin–orbit coupling": -6.12}, "above_the_valence_band_eV": {"HSE06": 0.59, "screened hybrid": 0.98, "r²SCAN+rVV10": 0.21, "rev-vdW-DF2": 0.15, "r²SCAN+rVV10 with spin–orbit coupling": 0.17}, "below_the_conduction_band_eV": {"HSE06": 0.93, "screened hybrid": 1.38, "r²SCAN+rVV10": 0.89, "rev-vdW-DF2": 0.57, "r²SCAN+rVV10 with spin–orbit coupling": 0.9}, "notes_on_the_results": {"caution": ["At the charge +1, r²SCAN+rVV10 has another shape or spin than HSE06, and rev-vdW-DF2 starts from that. In HSE06 the charge +1 is never the lowest (negative U)."]}}, {"transition": "(+1/0)", "from_the_vacuum_eV": {"HSE06": -6.07, "screened hybrid": -6.25, "r²SCAN+rVV10": -6.15, "rev-vdW-DF2": -6.14, "r²SCAN+rVV10 with spin–orbit coupling": -6.15}, "above_the_valence_band_eV": {"HSE06": 0.5, "screened hybrid": 0.8, "r²SCAN+rVV10": 0.19, "rev-vdW-DF2": 0.03, "r²SCAN+rVV10 with spin–orbit coupling": 0.15}, "below_the_conduction_band_eV": {"HSE06": 1.02, "screened hybrid": 1.56, "r²SCAN+rVV10": 0.92, "rev-vdW-DF2": 0.68, "r²SCAN+rVV10 with spin–orbit coupling": 0.93}, "notes_on_the_results": {"caution": ["At the charge +1, r²SCAN+rVV10 has another shape or spin than HSE06, and rev-vdW-DF2 starts from that. In HSE06 the charge +1 is never the lowest (negative U)."]}}, {"transition": "(0/-1)", "caution": "Some of these results are doubtful; see the notes after them.", "from_the_vacuum_eV": {"HSE06": -4.62, "screened hybrid": -4.77, "r²SCAN+rVV10": -4.74, "rev-vdW-DF2": -4.71, "r²SCAN+rVV10 with spin–orbit coupling": -4.75}, "above_the_valence_band_eV": {"HSE06": 1.96, "screened hybrid": 2.27, "r²SCAN+rVV10": 1.59, "rev-vdW-DF2": 1.46, "r²SCAN+rVV10 with spin–orbit coupling": 1.55}, "below_the_conduction_band_eV": {"HSE06": -0.44, "screened hybrid": 0.09, "r²SCAN+rVV10": -0.49, "rev-vdW-DF2": -0.75, "r²SCAN+rVV10 with spin–orbit coupling": -0.47}, "notes_on_the_results": {"caution": ["At the charge -1 the carrier is lower when spread over the cell in HSE06 and r²SCAN+rVV10, where a higher state that holds it is counted. In HSE06 the charge -1 is never the lowest (negative U)."]}}, {"transition": "(-1/-2)", "caution": "Some of these results are doubtful; see the notes after them.", "from_the_vacuum_eV": {"HSE06": -4.77, "screened hybrid": -4.81, "r²SCAN+rVV10": -4.72, "rev-vdW-DF2": -4.8, "r²SCAN+rVV10 with spin–orbit coupling": -4.72}, "above_the_valence_band_eV": {"HSE06": 1.81, "screened hybrid": 2.24, "r²SCAN+rVV10": 1.62, "rev-vdW-DF2": 1.38, "r²SCAN+rVV10 with spin–orbit coupling": 1.58}, "below_the_conduction_band_eV": {"HSE06": -0.29, "screened hybrid": 0.12, "r²SCAN+rVV10": -0.51, "rev-vdW-DF2": -0.67, "r²SCAN+rVV10 with spin–orbit coupling": -0.5}, "notes_on_the_results": {"caution": ["At the charge -1 the carrier is lower when spread over the cell in HSE06 and r²SCAN+rVV10, where a higher state that holds it is counted. In HSE06 the charge -1 is never the lowest (negative U)."]}}, {"transition": "(+2/0)", "from_the_vacuum_eV": {"HSE06": -6.03, "screened hybrid": -6.16, "r²SCAN+rVV10": -6.14, "rev-vdW-DF2": -6.09, "r²SCAN+rVV10 with spin–orbit coupling": -6.13}, "above_the_valence_band_eV": {"HSE06": 0.55, "screened hybrid": 0.89, "r²SCAN+rVV10": 0.2, "rev-vdW-DF2": 0.09, "r²SCAN+rVV10 with spin–orbit coupling": 0.16}, "below_the_conduction_band_eV": {"HSE06": 0.97, "screened hybrid": 1.47, "r²SCAN+rVV10": 0.91, "rev-vdW-DF2": 0.62, "r²SCAN+rVV10 with spin–orbit coupling": 0.92}}, {"transition": "(0/-2)", "from_the_vacuum_eV": {"HSE06": -4.69, "screened hybrid": -4.79, "r²SCAN+rVV10": -4.73, "rev-vdW-DF2": -4.75, "r²SCAN+rVV10 with spin–orbit coupling": -4.73}, "above_the_valence_band_eV": {"HSE06": 1.89, "screened hybrid": 2.26, "r²SCAN+rVV10": 1.61, "rev-vdW-DF2": 1.42, "r²SCAN+rVV10 with spin–orbit coupling": 1.56}, "below_the_conduction_band_eV": {"HSE06": -0.36, "screened hybrid": 0.1, "r²SCAN+rVV10": -0.5, "rev-vdW-DF2": -0.71, "r²SCAN+rVV10 with spin–orbit coupling": -0.49}}], "agreement_of_the_methods": "HSE06, r²SCAN+rVV10 and rev-vdW-DF2 agree on the sign of the formation energy from the elements, and span 0.65 eV, or 18% of the largest. HSE06, screened hybrid, r²SCAN+rVV10 and rev-vdW-DF2 agree on its charge at mid-gap. From the vacuum, the 4 functionals' (+2/+1) levels span 0.13 eV, or 9% of HSE06's gap. From the vacuum, the 4 functionals' (+1/0) levels span 0.18 eV, or 12% of HSE06's gap. From the vacuum, the 4 functionals' (0/-1) levels span 0.15 eV, or 10% of HSE06's gap. From the vacuum, the 4 functionals' (-1/-2) levels span 0.09 eV, or 6% of HSE06's gap. From the vacuum, the 4 functionals' (+2/0) levels span 0.13 eV, or 9% of HSE06's gap. From the vacuum, the 4 functionals' (0/-2) levels span 0.10 eV, or 7% of HSE06's gap.", "states": [{"charge": 2, "method": "HSE06", "net_spin_μB": 0, "structure": "One Se lies 0.16 Å from the sheet's middle plane, bridging two atoms, with 1 Se at 2.35 Å and 1 Sn at 2.55 Å. A site of Sn is empty, and around it Se–Se is 2.38, 3.46, 3.72, 3.77 and 3.89 Å, against 3.83 Å in the perfect sheet. A site of Se is empty, and around it Sn–Sn is 4.44 Å, against 3.82 Å in the perfect sheet. A site of Se is empty, and around it Sn–Sn is 3.94 Å, against 3.82 Å in the perfect sheet. Of the host's atoms, these have drawn together: Se–Se from 3.83 to 2.38 Å. Of the host's atoms, these have drawn apart: Se–Sn from 2.70 to 3.67 Å. The sheet bends by 0.6 Å across the cell.", "Bader_charges_e": ["Se -0.28"], "one_electron_levels_in_the_gap_eV": {"HSE06": [], "r²SCAN+rVV10 with spin–orbit coupling": ["0.06 (×2): filled"]}, "charge_correction_eV": 2.17, "nearest_atoms": ["Se 0.19 0.12 0.21", "Se -2.09 -2.32 0.84", "Se -0.77 -2.90 -1.05", "Se 1.08 -1.33 1.83", "Sn 1.48 2.30 0.50", "Se -2.75 0.04 -2.17", "Sn -2.80 2.17 -0.70", "Sn 3.42 -1.11 0.77", "Se -0.49 3.12 -1.46", "Se 3.04 -3.10 -1.09", "Se -4.33 0.99 1.08", "Se 4.91 -0.06 -1.11", "Se -2.68 4.22 1.31", "Se 3.14 3.18 -1.28", "Sn 1.12 -4.54 0.06", "Sn -4.50 -1.10 -0.66", "Se 1.14 4.47 1.81", "Se 3.41 1.28 2.06", "Sn -2.80 -4.67 -0.04"], "next_states_found": [{"higher_by_eV": {"HSE06": 0.97}, "net_spin_μB": 2, "structure": "One Se lies 0.16 Å from the sheet's middle plane, bridging two atoms, with 1 Se at 2.35 Å and 1 Sn at 2.55 Å. A site of Sn is empty, and around it Se–Se is 3.23, 3.48, 3.61, 3.69 and 4.10 Å, against 3.83 Å in the perfect sheet. A site of Se is empty, and around it Sn–Sn is 4.42 Å, against 3.82 Å in the perfect sheet. A site of Se is empty, and around it Sn–Sn is 3.93 Å, against 3.82 Å in the perfect sheet. Of the host's atoms, these have drawn apart: Se–Sn from 2.70 to 3.62 Å. The sheet bends by 0.6 Å across the cell."}]}, {"charge": 1, "method": "HSE06", "net_spin_μB": 1, "structure": "One Se lies 0.10 Å from the sheet's middle plane, bridging two atoms, with 1 Se at 2.35 Å and 1 Sn at 2.57 Å. A site of Sn is empty, and around it Se–Se is 2.39, 3.53, 3.61, 3.80 and 3.84 Å, against 3.83 Å in the perfect sheet. A site of Se is empty, and around it Sn–Sn is 4.41 Å, against 3.82 Å in the perfect sheet. A site of Se is empty, and around it Sn–Sn is 3.96 Å, against 3.82 Å in the perfect sheet. Of the host's atoms, these have drawn together: Se–Se from 3.83 to 2.39 Å. Of the host's atoms, these have drawn apart: Se–Sn from 2.70 to 3.37 Å. The sheet bends by 0.6 Å across the cell.", "largest_moments_μB": ["Sn 0.18", "Se 0.12", "Se 0.12", "Se 0.08", "Se 0.08"], "Bader_charges_e": ["Se -0.28"], "one_electron_levels_in_the_gap_eV": {"HSE06": ["0.05: up, filled, 92% on Se, 8% on Sn", "1.03: up, filled, 69% on Se, 31% on Sn", "0.09: down, filled, 92% on Se, 8% on Sn"], "r²SCAN+rVV10 with spin–orbit coupling": ["0.11 (×2): filled", "0.83: empty"]}, "charge_correction_eV": 0.56, "nearest_atoms": ["Se 0.18 0.08 0.11", "Se -1.01 -2.86 -1.08", "Se -2.25 -2.21 0.85", "Se 1.07 -1.38 1.72", "Sn 1.46 2.29 0.37", "Se -2.77 0.08 -2.18", "Sn -2.81 2.19 -0.70", "Sn 3.43 -1.13 0.64", "Se -0.51 3.14 -1.52", "Se 3.12 -3.09 -1.16", "Se -4.35 1.03 1.11", "Se -2.66 4.22 1.29", "Sn 1.12 -4.39 0.23", "Se 4.96 -0.04 -1.20", "Se 3.15 3.20 -1.36", "Sn -4.45 -1.12 -0.59", "Se 1.15 4.44 1.74", "Se 3.37 1.24 1.95", "Sn -2.76 -4.67 -0.13"], "next_states_found": [{"higher_by_eV": {"HSE06": 0.04}, "net_spin_μB": 1, "structure": "One Se lies 0.10 Å from the sheet's middle plane, bridging two atoms, with 1 Se at 2.34 Å and 1 Sn at 2.57 Å. A site of Sn is empty, and around it Se–Se is 3.20, 3.70, 3.87, 3.94 and 3.96 Å, against 3.83 Å in the perfect sheet. A site of Se is empty, and around it Sn–Sn is 4.36 Å, against 3.82 Å in the perfect sheet. A site of Se is empty, and around it Sn–Sn is 3.94 Å, against 3.82 Å in the perfect sheet. Of the host's atoms, these have drawn apart: Se–Sn from 2.70 to 3.65 Å. The sheet bends by 0.5 Å across the cell."}, {"higher_by_eV": {"HSE06": 0.09}, "net_spin_μB": 1, "structure": "One Se lies 1.10 Å inwards and 0.48 Å sideways from a site of Se, with 2 Sn at 2.54 and 2.76 Å. A site of Sn is empty, and around it Se–Se is 2.40, 3.62, 3.74 and 3.82 (×2) Å, against 3.83 Å in the perfect sheet. A site of Se is empty, and around it Sn–Sn is 4.37 Å, against 3.82 Å in the perfect sheet. Of the host's atoms, these have drawn together: Se–Se from 3.83 to 2.40 Å. The sheet bends by 0.6 Å across the cell."}]}, {"charge": 0, "method": "HSE06", "net_spin_μB": 0, "structure": "A site of Sn is empty, and around it Se–Se is 2.39, 3.36, 3.75, 3.84, 3.88 (×2), 3.92 and 3.95 Å, against 3.83 Å in the perfect sheet. A site of Se is empty, and around it Sn–Sn is 4.32 Å, against 3.82 Å in the perfect sheet. The two sites are 2.70 Å apart. Of the host's atoms, these have drawn together: Se–Se from 3.83 to 2.39 Å. The sheet bends by 0.6 Å across the cell.", "one_electron_levels_in_the_gap_eV": {"HSE06": ["0.15: filled, 93% on Se, 7% on Sn", "0.30: filled, 94% on Se, 6% on Sn"], "r²SCAN+rVV10 with spin–orbit coupling": ["0.19 (×2): filled", "0.36 (×2): filled"]}, "nearest_atoms": ["Se -1.45 -2.07 0.91", "Se -0.17 -2.89 -0.94", "Se 1.63 -0.05 -0.94", "Sn 2.15 2.26 -0.15", "Se -2.04 0.11 -2.19", "Se 2.19 -2.34 2.19", "Sn -2.12 2.26 -0.81", "Se -3.64 1.10 1.07", "Sn 3.66 -1.08 0.43", "Se 1.81 4.32 1.42", "Se -1.94 4.23 1.14", "Sn -3.68 -1.08 -0.55", "Sn 1.91 -4.31 0.55", "Se 3.86 1.27 1.76", "Se 0.11 3.29 -1.80", "Sn -1.99 -4.58 0.00"], "next_states_found": [{"higher_by_eV": {"HSE06": 0.09}, "net_spin_μB": 0, "structure": "One Se lies 1.37 Å sideways from a site of Sn, with 1 Se at 2.34 Å and 1 Sn at 2.59 Å. From it, that site's other neighbours are 3 Se at 3.45 and 3.88 (×2) Å. A site of Se is empty, and around it Sn–Sn is 4.31 Å, against 3.82 Å in the perfect sheet. A site of Se is empty, and around it Sn–Sn is 3.95 Å, against 3.82 Å in the perfect sheet. Of the host's atoms, these have drawn apart: Se–Sn from 2.70 to 3.55 Å. The sheet bends by 0.4 Å across the cell."}, {"higher_by_eV": {"HSE06": 0.43}, "net_spin_μB": 0, "structure": "One Se lies 0.14 Å from the sheet's middle plane, bridging two atoms, with 1 Se at 2.34 Å and 1 Sn at 2.56 Å. A site of Sn is empty, and around it Se–Se is 2.38, 3.53, 3.62 and 3.83 (×2) Å, against 3.83 Å in the perfect sheet. A site of Se is empty, and around it Sn–Sn is 4.40 Å, against 3.82 Å in the perfect sheet. A site of Se is empty, and around it Sn–Sn is 3.99 Å, against 3.82 Å in the perfect sheet. Of the host's atoms, these have drawn together: Se–Se from 3.83 to 2.38 Å. Of the host's atoms, these have drawn apart: Se–Sn from 2.70 to 3.32 Å. The sheet bends by 0.6 Å across the cell."}]}, {"charge": -1, "method": "HSE06", "net_spin_μB": 1, "structure": "A site of Sn is empty, and around it Se–Se is 3.17, 3.51, 3.78, 3.91 (×2), 3.93, 4.04 and 4.08 Å, against 3.83 Å in the perfect sheet. A site of Se is empty, and around it Sn–Sn is 4.31 Å, against 3.82 Å in the perfect sheet. The two sites are 2.70 Å apart. The sheet bends by 0.5 Å across the cell.", "largest_moments_μB": ["Se 0.48", "Se 0.46"], "one_electron_levels_in_the_gap_eV": {"HSE06": ["0.22: up, filled, 92% on Se, 8% on Sn", "0.27: up, filled, 96% on Se", "0.44: up, filled, 94% on Se, 6% on Sn", "0.12: down, filled, 92% on Se, 8% on Sn", "0.25: down, filled, 92% on Se, 8% on Sn", "0.45: down, filled, 94% on Se, 6% on Sn"], "r²SCAN+rVV10 with spin–orbit coupling": ["0.11: filled", "0.26: filled", "0.29: filled", "0.34: filled", "0.49 (×2): filled"]}, "charge_correction_eV": 0.56, "nearest_atoms": ["Se -1.61 -0.06 -0.98", "Se 0.01 -3.17 -1.17", "Se 1.77 -2.13 1.24", "Sn -2.15 2.25 -0.21", "Se 2.02 0.07 -2.00", "Se -2.21 -2.38 2.11", "Sn 2.13 2.26 -0.72", "Sn 3.66 -1.12 -0.33", "Sn -3.65 -1.10 0.37", "Se -1.83 4.31 1.38", "Sn -1.85 -4.28 0.40", "Se 1.92 4.24 1.18", "Se 3.69 1.16 1.18", "Se -3.86 1.26 1.70", "Sn 1.93 -4.46 0.05", "Se -0.07 3.29 -1.79"], "next_states_found": [{"higher_by_eV": {"HSE06": 0.1}, "net_spin_μB": 1, "structure": "A site of Sn is empty, and around it Se–Se is 3.16, 3.55, 3.66, 3.97, 4.00, 4.02 (×2) and 4.07 Å, against 3.83 Å in the perfect sheet. A site of Se is empty, and around it Sn–Sn is 4.29 Å, against 3.82 Å in the perfect sheet. The two sites are 2.70 Å apart. The sheet bends by 0.2 Å across the cell."}, {"higher_by_eV": {"HSE06": 0.16}, "net_spin_μB": 1, "structure": "A site of Sn is empty, and around it Se–Se is 3.56, 3.84 (×2), 3.89 (×3) and 4.03 (×2) Å, against 3.83 Å in the perfect sheet. A site of Se is empty, and around it Sn–Sn is 4.26 Å, against 3.82 Å in the perfect sheet. The two sites are 2.70 Å apart. The sheet bends by 0.2 Å across the cell."}]}, {"charge": -2, "method": "HSE06", "net_spin_μB": 0, "structure": "A site of Sn is empty, and around it Se–Se is 3.61, 3.85 (×2), 3.97 (×2), 4.11 (×2) and 4.30 Å, against 3.83 Å in the perfect sheet. A site of Se is empty, and around it Sn–Sn is 4.29 Å, against 3.82 Å in the perfect sheet. The two sites are 2.70 Å apart. The sheet bends by 0.3 Å across the cell.", "one_electron_levels_in_the_gap_eV": {"HSE06": ["0.08: filled, 91% on Se, 9% on Sn", "0.23: filled, 93% on Se, 7% on Sn", "0.28: filled, 91% on Se, 9% on Sn", "0.59: filled, 94% on Se, 6% on Sn", "0.65: filled, 94% on Se, 6% on Sn"], "r²SCAN+rVV10 with spin–orbit coupling": ["0.07 (×2): filled", "0.27 (×2): filled", "0.38 (×2): filled", "0.62 (×2): filled", "0.72 (×2): filled"]}, "charge_correction_eV": 2.22, "nearest_atoms": ["Se 1.80 -0.04 -1.41", "Se -1.81 -0.04 -1.42", "Se 0.00 -3.44 -1.50", "Se -2.15 -2.31 1.82", "Se 2.15 -2.31 1.83", "Sn 2.14 2.23 -0.44", "Sn -2.14 2.24 -0.44", "Sn 1.83 -4.26 0.15", "Sn -1.83 -4.26 0.14", "Sn 3.67 -1.12 0.12", "Sn -3.67 -1.12 0.10", "Se -1.87 4.26 1.29", "Se 1.87 4.26 1.29", "Se -3.81 1.23 1.49", "Se 3.81 1.23 1.49", "Se 0.00 3.28 -1.79"]}], "lowest_neutral_shapes_of_the_search": [{"method": "r²SCAN+rVV10, roughly, in the small cell", "above_the_lowest_eV": 0.0, "net_spin_μB": 0, "structure": "One Se lies 1.28 Å sideways from a site of Sn, with 1 Se at 2.38 Å and 1 Sn at 2.63 Å. From it, that site's other neighbours are 3 Se at 3.34, 3.80 and 3.86 Å. A site of Se is empty, and around it Sn–Sn is 4.22 Å, against 3.82 Å in the perfect sheet. A site of Se is empty, and around it Sn–Sn is 3.90 Å, against 3.82 Å in the perfect sheet. Of the host's atoms, these have drawn apart: Se–Sn from 2.71 to 3.28 Å. The sheet bends by 0.2 Å across the cell."}, {"method": "r²SCAN+rVV10, roughly, in the small cell", "above_the_lowest_eV": 0.1, "net_spin_μB": 0, "structure": "A site of Sn is empty, and around it Se–Se is 2.40, 3.27, 3.69, 3.75, 3.80 (×2), 3.91 and 3.93 Å, against 3.82 and 3.85 Å in the perfect sheet. A site of Se is empty, and around it Sn–Sn is 4.27 Å, against 3.82 Å in the perfect sheet. The two sites are 2.71 Å apart. Of the host's atoms, these have drawn together: Se–Se from 3.85 to 2.40 Å. The sheet bends by 0.3 Å across the cell."}, {"method": "r²SCAN+rVV10, roughly, in the small cell", "above_the_lowest_eV": 0.47, "net_spin_μB": 0, "structure": "One Se lies 1.12 Å inwards and 0.56 Å sideways from a site of Se, with 2 Sn at 2.59 and 2.62 Å. One Se lies 0.47 Å beyond the sheet's outer plane of atoms, bridging two atoms, with 1 Se at 2.36 Å and 1 Sn at 2.62 Å. A site of Sn is empty, and around it Se–Se is 3.63, 3.97 and 4.05 Å, against 3.82 and 3.85 Å in the perfect sheet. A site of Se is empty, and around it Sn–Sn is 4.24 Å, against 3.82 Å in the perfect sheet. A site of Se is empty, and around it Sn–Sn is 4.06 Å, against 3.82 Å in the perfect sheet. Of the host's atoms, these have drawn apart: Se–Sn from 2.71 to 3.43 Å."}, {"method": "r²SCAN+rVV10, roughly, in the small cell", "above_the_lowest_eV": 1.02, "net_spin_μB": 0, "structure": "A site of Sn is empty, and around it Se–Se is 3.23, 3.50, 3.59, 3.71, 3.79 (×2), 3.99 and 4.02 Å, against 3.82 and 3.85 Å in the perfect sheet. A site of Se is empty, and around it Sn–Sn is 4.20 Å, against 3.82 Å in the perfect sheet. The two sites are 2.71 Å apart."}], "run_times": ["r²SCAN+rVV10 single point in our DFT code (36 atoms): 18 s on 4 vCPUs (AMD EPYC).", "r²SCAN+rVV10 rough relaxations of the search, up to eight in turn, in our DFT code, 14 runs (34 atoms): 54 to 1,102 s each on 4 vCPUs (AMD EPYC 9755).", "relaxations with a learned potential, and not DFT (34 atoms): 4 s on one shared H100.", "r²SCAN+rVV10 single point in our DFT code, 7 runs (106 to 108 atoms): 45 to 202 s each on 16 vCPUs (AMD EPYC, AMD EPYC 9755).", "r²SCAN+rVV10 relaxation in our DFT code, 18 runs (106 atoms): 199 to 1,246 s each on 16 vCPUs (AMD EPYC 9755, Intel Xeon 6975P-C, Intel Xeon Platinum 8375C).", "HSE06 single point in our DFT code (108 atoms): 14 s on one H200.", "HSE06 relaxation in our DFT code, 22 runs (106 atoms): 12 to 78 s each on one H100.", "HSE06 search for a lower electronic state in our DFT code, 7 runs (106 atoms): 33 to 47 s each on one H100.", "r²SCAN+rVV10 search for a lower electronic state in our DFT code, 7 runs (106 atoms): 274 to 418 s each on 16 vCPUs (AMD EPYC 9755, Intel Xeon 6975P-C).", "screened hybrid single point in our DFT code (108 atoms): 36 s on one H200.", "screened hybrid single point with a search for a lower electronic state in our DFT code, 5 runs (106 atoms): 48 to 115 s each on one H100.", "rev-vdW-DF2 single point in our DFT code (108 atoms): 47 s on 16 vCPUs (AMD EPYC).", "rev-vdW-DF2 relaxation with a search for a lower electronic state in our DFT code, 5 runs (106 atoms): 147 to 410 s each on 16 vCPUs (AMD EPYC 9755).", "r²SCAN+rVV10 spin–orbit single point in our DFT code (108 atoms): 14 s on one H200.", "r²SCAN+rVV10 spin–orbit single point with a search for a lower electronic state in our DFT code, 5 runs (106 atoms): 13 to 44 s each on one H100."]}